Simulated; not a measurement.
{"formula": "Sr8P5F", "space_group": "I-4", "property": "band gap", "method": {"name": "HSE06, without phonons or spin–orbit coupling, but for the values that name the coupling", "program": "dft", "known_error": "In our tests on 150 semiconductors to which it gave 1 to 4 eV, HSE06 missed the measured gap by 0.3 eV on average, and was up to about 1 eV too narrow in ionic ones."}, "values": {"band_gap_eV": 1.7, "gap_type": "direct", "valence_top_at": "Γ", "conduction_bottom_at": "Γ", "least_direct_gap_eV": 1.7, "band_gap_with_spin_orbit_eV": 1.69}, "structure": {"cell": {"a": 9.104, "c": 9.268}, "sites": [["Sr", "8g", 0.0632, 0.1873, 0.3035], ["Sr", "8g", 0.0734, 0.311, 0.9264], ["P", "2a", 0, 0, 0], ["P", "8g", 0.1309, 0.2501, 0.6169], ["F", "2c", 0, 0.5, 0.25]], "relaxed_in": "r²SCAN+rVV10", "starting_structure": "a calculated one from the Alexandria database"}, "ground_state": {"method": "r²SCAN+rVV10", "program": "dft", "energy_above_hull_meV_per_atom": 49, "band_gap_eV": 1.33, "magnetic_order": "none"}, "notes_on_the_results": {"notes": ["The gap with spin–orbit coupling is HSE06's, less the 0.01 eV that the coupling takes from the gap in r²SCAN on this structure."]}, "run_times": {"this_property": ["HSE06 single point with band energies (14 atoms, 45 k-points, bands at 4 k-points): 67 s on 16 vCPUs (Intel Xeon Platinum 8488C).", "r²SCAN single point, 2 runs (14 atoms): 21 s (3×3×3 k-mesh) and 34 s (96 k-points) on 4 vCPUs.", "r²SCAN single point with band energies, 2 runs (14 atoms, 3×3×3 k-mesh): 11 s (bands at 3 k-points) and 58 s (bands at 44 k-points) on 4 vCPUs (Intel Xeon).", "r²SCAN+SOC single point with band energies (14 atoms, 3×3×3 k-mesh, with a search for the band edges over many further k-points): 37 s on 16 vCPUs (AMD EPYC).", "Together these used 36 vCPU-minutes.", "Of these, the runs added for a study of the band edges with spin–orbit coupling (methods run: r²SCAN, r²SCAN+SOC) used 18 vCPU-minutes.", "A calculation may also rest on runs that weren't added for it."]}}